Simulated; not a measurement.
{"formula": "Cd2TeSe", "space_group": "I-42d", "property": "orbital make-up of the electronic states", "method": {"name": "r²SCAN+rVV10, with Löwdin's projections of the states", "program": "our DFT code", "known_error": "In our tests on 61 crystals, our DFT code and VASP agreed within 0.05 eV on a centre and 1 point on a share nine times in ten, but another choice of orbitals often changes a share by 10 to 60% of itself, and typically moves a centre by 0.1 eV, or by 0.3 for an early metal's d and 0.7 for a metal's p."}, "notes": ["Our DFT code projects the states on free atoms' orbitals, made orthogonal by Löwdin's method, and our own script averages over energy, so counts and shares are approximate.", "A shell's centre is the mean energy of the middle 80% of its filled states, over all its element's atoms, and its marks are the means around their 10% and 90% points. Its count includes its share of the bonds, so a formally empty shell has one too.", "In our tests against measurement (in arXiv:1505.05245 and arXiv:2007.11150), r²SCAN put the d states of Zn and Cd 1.6 to 3.2 eV too high.", "Energies are from the valence-band top, and states are counted down to −17 eV. A shell may have gaps between its marks, so its centre is a mean and needn't be a level. Weight in a distant band can pull a mark far out, and the centre too.", "The shares of the highest filled and the lowest empty state are means over any states that are degenerate with them. Those within 0.3 eV can differ, since a flatter band nearby can outweigh that state.", "These states are calculated without spin–orbit coupling, which would split Se 4p and Te 5p.", "The remaining notes are on the crystal's structure and ground state.", "Without spin–orbit coupling, a narrow gap in r²SCAN+rVV10 of a compound of Sb, Te, Hg or Tl can be too wide as well as too narrow.", "With spin–orbit coupling a gap in r²SCAN+rVV10 is usually too narrow, so it needn't be nearer the real one than the gap without."], "caution": "Some of these results are doubtful; see the notes after them.", "values": {"filled_shells": {"Cd 4d": {"electrons_per_atom": 10.0, "centre_eV": -8.13, "lower_mark_eV": -8.3, "upper_mark_eV": -7.8}, "Te 5s": {"electrons_per_atom": 1.9, "centre_eV": -10.63, "lower_mark_eV": -11.0, "upper_mark_eV": -7.1}, "Te 5p": {"electrons_per_atom": 5.1, "centre_eV": -1.8, "lower_mark_eV": -4.3, "upper_mark_eV": -0.6}, "Se 4p": {"electrons_per_atom": 5.2, "centre_eV": -2.28, "lower_mark_eV": -4.7, "upper_mark_eV": -0.8}}, "shares_within_0.3_eV_of_the_valence_band_top_percent": {"Te 5p": 56, "Se 4p": 36, "Cd 4d": 5, "the rest": 3}, "shares_within_0.3_eV_of_the_conduction_band_bottom_percent": {"Te 5s": 13, "Te 5p": 6, "Se 4p": 4, "the rest": 77}, "shares_of_the_highest_filled_state_percent": {"Te 5p": 60, "Se 4p": 33, "Cd 4d": 5, "the rest": 2}, "shares_of_the_lowest_empty_state_percent": {"Te 5s": 15, "the rest": 85}}, "structure": {"cell": {"a": 6.308, "c": 12.609}, "sites": [["Cd", "8d", 0.2721, 0.25, 0.125], ["Te", "4a", 0, 0, 0], ["Se", "4b", 0, 0, 0.5]], "relaxed_in": "r²SCAN+rVV10", "starting_structure": "a calculated one from the Alexandria database"}, "ground_state": {"method": "r²SCAN+rVV10", "program": "our DFT code", "energy_above_hull_meV_per_atom": 7, "magnetic_order": "none"}, "notes_on_the_results": {"notes": ["At the conduction-band bottom the band is so light that few k-points lie near it, so the shares within 0.3 eV of it may be off by 10 points.", "The rest of the states lies in shells that aren't named, such as most elements' outer s, or in no orbital, as between the atoms. At the conduction-band bottom it is so large that the named shells are a poor description. Most metals' empty p shells aren't projected on, so their neighbours' counts and shares take in part of that weight."]}, "run_times": {"this_property": ["Our DFT code, r²SCAN+rVV10 single point with density of states (8 atoms, 5×5×5 k-mesh, 10×10×10 k-mesh for the density of states): 24 s on 16 vCPUs (AMD EPYC)."]}}